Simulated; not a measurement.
{"formula": "Cu2TiSe3", "space_group": "P2_1/m", "property": "electric field gradients and quadrupole couplings", "method": {"name": "r²SCAN+rVV10", "program": "dft", "known_error": "In our tests on 74 crystals, 83 quadrupole couplings of various elements lay typically 10% from the measured ones, and within 25% four times in five, though small ones can be far off."}, "notes": ["The gradients are for atoms at rest. Vzz is the tensor's principal value of largest size. A coupling is the size of eQVzz/h, for the isotope's tabulated quadrupole moment Q (Stone, IAEA, INDC(NDS)-0833, 2021). A site's number counts its element's sites in the structure's order.", "The remaining notes are on the crystal's structure and ground state.", "r²SCAN+rVV10 puts Cu's and Ag's filled d levels too high, so such a compound's gap is typically 0.6 to 1.1 eV too narrow, and can close."], "caution": "Some of these results are doubtful; see the notes after them.", "values": {"sites": {"Cu1": {"Vzz_1e21_V_per_m2": -0.79, "asymmetry": 0.47, "Vzz_axis": "at 18° to its shortest bond (to Se)", "isotope": "63Cu", "quadrupole_coupling_size_MHz": 4.22, "highest_NQR_line_MHz": 2.19}, "Cu2": {"Vzz_1e21_V_per_m2": 2.63, "asymmetry": 0.48, "Vzz_axis": "towards a neighbouring Se", "isotope": "63Cu", "quadrupole_coupling_size_MHz": 14.0, "highest_NQR_line_MHz": 7.27}, "Ti": {"Vzz_1e21_V_per_m2": -1.79, "asymmetry": 0.71, "isotope": "49Ti", "quadrupole_coupling_size_MHz": 10.7, "highest_NQR_line_MHz": 2.17}, "Se1": {"Vzz_1e21_V_per_m2": -10.4, "asymmetry": 0.66}, "Se2": {"Vzz_1e21_V_per_m2": -13.4, "asymmetry": 0.82}, "Se3": {"Vzz_1e21_V_per_m2": 12.3, "asymmetry": 0.03}}}, "structure": {"cell": {"a": 6.97, "b": 3.629, "c": 9.771, "beta": 101.32}, "sites": [["Cu", "2e", 0.059, 0.25, 0.4263], ["Cu", "2e", 0.5939, 0.25, 0.0813], ["Ti", "2e", 0.2386, 0.25, 0.7089], ["Se", "2e", 0.5727, 0.25, 0.827], ["Se", "2e", 0.7169, 0.25, 0.4812], ["Se", "2e", 0.9388, 0.25, 0.1765]], "relaxed_in": "r²SCAN+rVV10", "starting_structure": "a calculated one from the Alexandria database"}, "ground_state": {"method": "r²SCAN+rVV10", "program": "dft", "energy_above_hull_meV_per_atom": 32, "magnetic_order": "none"}, "notes_on_the_results": {"notes": ["By Löwdin's projections, Cu1's d orbitals hold 9.74 electrons, and dxy + dx²−y² − (dxz + dyz)/2 − dz² is +0.04, with z along the axis of Vzz; Cu2's d orbitals hold 9.73 electrons, and dxy + dx²−y² − (dxz + dyz)/2 − dz² is +0.04, with z along the axis of Vzz. These counts move charge from anions to cations, so they compare only between sites with like neighbours, and to about 0.03 electron. A positive imbalance makes Vzz more positive, but uneven p orbitals, which aren't counted, often outweigh it.", "Where the asymmetry is near 1, Vzz's sign and axis say little.", "The remaining notes are on the crystal's structure and ground state.", "The crystal lies 32 meV per atom above another structure of this formula, one built by analogy with a form of Cu₂TiTe₃, in space group C2/m."]}, "run_times": {"this_property": ["r²SCAN+rVV10 single point with electric field gradients (12 atoms, 150 k-points): 12 s on 16 vCPUs (AMD EPYC).", "r²SCAN+rVV10 single point (12 atoms, 150 k-points): 17 s on 16 vCPUs (AMD EPYC).", "Together these used 7.7 vCPU-minutes."]}}